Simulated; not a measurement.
{"material": "amorphous SiO₂/largely crystalline HfO₂ with an oxide layer of 50% P and 50% U", "family": "dipole layers between amorphous silica and largely crystalline hafnia", "design": {"dopant": "U", "codopant": "P", "share": 50}, "added_cations_1e14_per_cm2": {"P": 3.63, "U": 3.63}, "method": "Learned potentials made this structure. NEP89 quenched the two films, and PET-MAD relaxed them, and then, with every mass set to 25 u, melted the middle of the stack at 5000 K, held it at 3200 K for 4.5 ps, cooled it to 1400 K in 9 ps and then to 100 K, and relaxed it. r²SCAN at 500 eV (PAW, Γ point, dipole correction) then relaxed it for up to 12 steps, towards 0.12 eV/Å. Atoms tagged 0 stayed where the potentials put them, and those tagged 2 moved as one body. The undoped stacks' and crystalline oxides' values were calculated beforehand in the DFT code, with the same PAW files. A threshold shift is the vacuum step of a blank, which is the same stack with a layer of HfO₂, less this stack's. In trials with P alone, no chain of bonds joined the silica to the hafnia in 3 of 16 cells. The shift of such a cell is that of two separate faces with the oxide between them, and not of a bonded gate stack.", "check_against_measurements": "This method missed its check: for six elements, differences between mean shifts were 0.32 V off, where 0.25 was allowed and predicting no change gives 0.44. That supports a large change's direction, and not its size. The other quantities are unchecked. No measured shift was compared for P. No measured shift was compared for U.", "limits": "There is no silicon channel, gate metal or fixed charge, and the layer was put at the interface by hand. The potentials have no explicit long-range electrostatics. PET-MAD's energies favour large dipoles more than r²SCAN's do, so it probably exaggerates differences between layers. The slab's free faces can set its gap. The melt's height is fixed by an assumed volume for each oxide, which the added thickness mostly repeats.", "note": "This is one small glass. Its step scatters from glass to glass by 0.6 to 1.2 V, depending on the layer, so only the mean of many is a prediction. A state's shares are as the DFT code divides it among the atoms, and another division would give other shares.", "zero_of_the_shifts": "The blank only adds HfO₂ to HfO₂, which should shift nothing, yet its vacuum step lies 0.26 ± 0.05 V from that of the stack with no layer, for an unknown cause. So the zero of these shifts is unsure by about that much, and those from the blank were mostly more negative than the measured ones.", "threshold_shift_of_all_cells_V": {"mean": -0.467, "standard_error": 0.073, "cells": 119, "mean_from_the_stack_with_no_layer": -0.19}, "r2SCAN": {"vacuum_step_hafnia_less_silica_eV": 0.27, "slab_gap_eV": 1.039, "highest_filled_state_shares": {"O": 0.95, "Si": 0.0, "Hf": 0.05, "U": 0.0, "P": 0.0}, "lowest_empty_state_shares": {"O": 0.1, "Si": 0.0, "Hf": 0.0, "U": 0.89, "P": 0.0}, "threshold_shift_V": -1.297, "largest_force_left_eV_per_angstrom": 0.089, "dopants": {"P": {"effective_coordination_number": 3.9, "oxygen_bond_angstrom": 1.532, "share_of_its_oxygens_on_Si": 0.33, "share_of_its_oxygens_on_Hf": 0.4}, "U": {"effective_coordination_number": 4.01, "oxygen_bond_angstrom": 1.972, "share_of_its_oxygens_on_Si": 0.12, "share_of_its_oxygens_on_Hf": 0.59}}, "Si_O_Si_bridges": 44, "oxygens_on_one_Si": 8, "O_O_bonds": 0}, "structure_from_the_learned_potentials": {"cell_angstrom": [10.5, 10.5, 30.0], "elements": "O Si O Si O O O O O O Si O Si O O O O Si O Si O O O Si O O Si O O O O Si Si Si O O Si O Si O O O O O O O Si Si Si O Si O Si Si O Si O O O O Si O Si Si O O O O O O Si O O Hf O O O O O O O Hf O O Hf O O Hf Hf Hf Hf O O O O O Hf O O O O O Hf O Hf Hf Hf O Hf O Hf Hf O O O Hf O Hf Hf O O O O Hf O O O O O O Hf O O Hf O O Hf O O Hf Hf O O O O O O O O U O O O O O O O O U O O P P P U O O P O U O O O O", "tags": "100011000101101101011011100110011111000111001110001001111000010000000100112112122211122211122211212112212121122112112112212212222112221121122211111111111111111111111111111111", "positions_angstrom": [[1.197, 3.439, 9.857], [8.499, 0.38, 6.239], [6.005, 5.307, 7.832], [9.253, 5.872, 6.774], [7.422, 2.347, 11.827], [7.013, 3.714, 9.676], [2.183, 1.842, 8.02], [8.112, 10.235, 7.683], [0.698, 2.908, 6.1], [5.985, 8.986, 8.947], [9.8, 2.844, 6.947], [7.077, 6.51, 9.829], [1.009, 1.988, 9.117], [5.594, 0.103, 7.213], [5.173, 2.346, 16.088], [9.258, 0.707, 11.142], [1.512, 9.627, 7.689], [6.483, 8.017, 10.125], [10.091, 1.973, 8.283], [8.61, 7.112, 9.587], [4.404, 3.988, 9.631], [7.318, 10.379, 5.227], [6.917, 0.805, 9.71], [4.385, 3.605, 11.208], [4.689, 1.976, 11.337], [7.854, 5.862, 5.942], [1.434, 7.113, 5.925], [0.377, 0.15, 13.045], [2.892, 8.32, 9.636], [1.994, 0.681, 5.66], [9.397, 4.352, 7.313], [2.613, 8.126, 13.819], [0.23, 1.058, 11.7], [1.364, 3.711, 11.444], [7.103, 0.847, 14.528], [5.174, 7.854, 11.083], [5.011, 2.874, 6.024], [5.503, 6.865, 5.724], [4.252, 7.87, 5.732], [8.084, 8.564, 10.218], [2.722, 8.032, 12.196], [1.099, 0.88, 10.314], [9.069, 6.907, 8.038], [4.816, 9.271, 5.016], [9.751, 6.586, 10.581], [2.935, 3.923, 11.81], [7.16, 3.844, 11.296], [2.5, 8.381, 8.08], [2.096, 2.129, 6.416], [8.59, 2.023, 6.217], [3.694, 8.542, 11.012], [5.71, 4.23, 5.443], [5.738, 3.947, 8.708], [9.665, 5.735, 11.959], [8.411, 4.722, 11.759], [7.673, 0.916, 11.147], [0.658, 5.04, 12.008], [1.685, 7.072, 7.545], [0.053, 6.23, 5.806], [9.991, 10.393, 5.933], [1.025, 9.971, 6.159], [5.69, 4.308, 11.878], [6.66, 10.376, 8.395], [6.28, 5.552, 6.231], [3.852, 8.416, 7.199], [5.303, 1.534, 5.142], [3.381, 3.003, 5.99], [5.571, 2.79, 7.569], [1.128, 8.597, 5.33], [0.452, 2.586, 12.198], [5.718, 0.02, 5.59], [2.946, 6.941, 5.239], [9.326, 4.942, 15.595], [6.454, 1.386, 20.7], [6.316, 9.212, 23.164], [1.56, 9.983, 17.49], [3.288, 3.555, 17.567], [6.313, 3.965, 23.165], [1.027, 6.106, 16.752], [8.066, 3.639, 24.976], [8.066, 8.891, 24.977], [4.564, 5.08, 23.459], [6.19, 5.086, 19.278], [1.242, 0.139, 21.278], [9.748, 0.944, 20.808], [9.814, 9.214, 23.161], [1.072, 1.197, 24.924], [8.064, 10.328, 23.451], [0.932, 8.265, 16.528], [2.529, 2.117, 20.984], [9.606, 3.603, 17.31], [9.818, 1.239, 22.97], [4.566, 1.197, 24.923], [2.812, 3.966, 23.166], [9.688, 4.721, 18.88], [3.799, 9.442, 19.142], [4.566, 10.327, 23.452], [5.916, 2.217, 18.867], [1.063, 3.637, 24.984], [9.997, 9.925, 19.476], [1.872, 7.759, 20.084], [6.315, 6.49, 22.974], [2.814, 7.743, 24.555], [8.058, 5.128, 21.395], [2.814, 2.49, 24.551], [4.679, 3.858, 19.457], [9.815, 2.493, 24.552], [2.471, 1.264, 19.183], [8.382, 8.879, 18.593], [1.06, 8.89, 24.978], [1.065, 5.078, 23.458], [9.712, 4.202, 20.731], [5.073, 10.026, 16.338], [2.817, 1.243, 22.964], [2.715, 3.935, 20.2], [2.656, 6.037, 20.771], [4.561, 3.637, 24.979], [1.731, 1.749, 17.306], [1.705, 9.629, 19.522], [9.818, 3.962, 23.165], [8.058, 1.2, 24.921], [0.897, 5.263, 21.366], [1.071, 6.45, 24.927], [1.064, 10.33, 23.45], [9.644, 6.345, 13.42], [2.819, 6.493, 22.971], [2.813, 9.218, 23.169], [9.814, 6.489, 22.974], [8.067, 6.449, 24.929], [0.888, 3.537, 16.282], [6.535, 6.35, 20.723], [6.313, 1.24, 22.965], [4.566, 8.887, 24.977], [6.316, 7.741, 24.556], [3.577, 5.838, 18.856], [8.008, 0.08, 21.37], [9.815, 7.745, 24.553], [3.014, 7.592, 16.853], [4.577, 5.354, 21.31], [6.313, 2.492, 24.549], [8.067, 5.079, 23.456], [4.565, 6.447, 24.933], [4.696, 10.396, 21.278], [4.686, 2.505, 21.018], [2.689, 1.269, 12.633], [2.361, 9.705, 14.25], [7.813, 0.199, 17.502], [3.991, 10.153, 11.149], [1.387, 1.242, 15.236], [0.498, 5.19, 14.802], [5.054, 6.102, 16.316], [8.359, 2.45, 20.497], [6.394, 8.948, 14.158], [1.351, 7.424, 14.532], [0.054, 9.624, 15.228], [9.768, 8.057, 17.478], [7.025, 10.301, 12.173], [6.742, 8.139, 17.351], [6.495, 1.365, 16.802], [4.941, 0.412, 13.343], [4.039, 7.755, 14.419], [1.026, 10.499, 14.463], [6.449, 10.344, 13.637], [3.997, 0.84, 12.156], [5.24, 8.12, 16.13], [7.848, 7.599, 19.932], [6.244, 10.04, 19.5], [4.966, 9.384, 20.105], [2.382, 5.045, 14.706], [3.088, 5.52, 16.949], [0.012, 1.98, 18.106], [0.51, 2.608, 20.965], [7.899, 2.861, 16.778], [5.156, 7.966, 20.612]]}, "structure_after_r2SCAN": {"cell_angstrom": [10.5, 10.5, 30.0], "elements": "O Si O Si O O O O O O Si O Si O O O O Si O Si O O O Si O O Si O O O O Si Si Si O O Si O Si O O O O O O O Si Si Si O Si O Si Si O Si O O O O Si O Si Si O O O O O O Si O O Hf O O O O O O O Hf O O Hf O O Hf Hf Hf Hf O O O O O Hf O O O O O Hf O Hf Hf Hf O Hf O Hf Hf O O O Hf O Hf Hf O O O O Hf O O O O O O Hf O O Hf O O Hf O O Hf Hf O O O O O O O O U O O O O O O O O U O O P P P U O O P O U O O O O", "tags": "100011000101101101011011100110011111000111001110001001111000010000000100112112122211122211122211212112212121122112112112212212222112221121122211111111111111111111111111111111", "positions_angstrom": [[1.172, 3.405, 9.872], [8.499, 0.38, 6.239], [6.005, 5.307, 7.832], [9.253, 5.872, 6.774], [7.38, 2.33, 11.841], [7.0, 3.697, 9.68], [2.183, 1.842, 8.02], [8.112, 10.235, 7.683], [0.698, 2.908, 6.1], [5.998, 8.971, 8.928], [9.8, 2.844, 6.947], [7.072, 6.494, 9.817], [1.006, 1.969, 9.109], [5.594, 0.103, 7.213], [4.883, 2.192, 16.041], [9.222, 0.745, 11.024], [1.512, 9.627, 7.689], [6.478, 8.001, 10.111], [10.091, 1.973, 8.283], [8.61, 7.097, 9.596], [4.396, 3.978, 9.625], [7.318, 10.379, 5.227], [6.863, 0.81, 9.706], [4.351, 3.575, 11.2], [4.629, 1.944, 11.328], [7.854, 5.862, 5.942], [1.434, 7.113, 5.925], [0.305, -0.054, 12.863], [2.895, 8.289, 9.62], [1.994, 0.681, 5.66], [9.397, 4.352, 7.313], [2.512, 7.991, 13.755], [0.197, 0.987, 11.625], [1.334, 3.646, 11.465], [7.032, 0.796, 14.562], [5.168, 7.849, 11.069], [5.011, 2.874, 6.024], [5.503, 6.865, 5.724], [4.252, 7.87, 5.732], [8.08, 8.548, 10.217], [2.646, 7.981, 12.128], [1.097, 0.826, 10.264], [9.069, 6.907, 8.038], [4.816, 9.271, 5.016], [9.737, 6.559, 10.6], [2.903, 3.888, 11.81], [7.122, 3.822, 11.304], [2.5, 8.381, 8.08], [2.096, 2.129, 6.416], [8.59, 2.023, 6.217], [3.673, 8.511, 11.008], [5.71, 4.23, 5.443], [5.738, 3.947, 8.708], [9.631, 5.69, 11.968], [8.376, 4.694, 11.734], [7.64, 0.92, 11.13], [0.602, 4.957, 12.031], [1.685, 7.072, 7.545], [0.053, 6.23, 5.806], [9.991, 10.393, 5.933], [1.025, 9.971, 6.159], [5.651, 4.281, 11.874], [6.66, 10.376, 8.395], [6.28, 5.552, 6.231], [3.852, 8.416, 7.199], [5.303, 1.534, 5.142], [3.381, 3.003, 5.99], [5.571, 2.79, 7.569], [1.128, 8.597, 5.33], [0.442, 2.489, 12.194], [5.718, 0.02, 5.59], [2.946, 6.941, 5.239], [9.183, 4.898, 15.59], [6.128, 1.417, 20.651], [5.979, 9.268, 23.084], [1.175, 9.871, 17.423], [3.457, 3.845, 17.494], [5.977, 4.021, 23.085], [0.895, 6.021, 16.695], [7.73, 3.695, 24.896], [7.729, 8.946, 24.897], [4.227, 5.135, 23.379], [5.93, 5.221, 19.207], [0.944, 0.181, 21.192], [9.422, 1.003, 20.734], [9.478, 9.269, 23.08], [0.736, 1.253, 24.844], [7.728, 10.384, 23.371], [0.679, 8.148, 16.442], [2.212, 2.166, 20.871], [9.252, 3.551, 17.293], [9.481, 1.294, 22.89], [4.23, 1.253, 24.843], [2.475, 4.022, 23.086], [9.393, 4.696, 18.817], [3.389, 9.498, 19.112], [4.23, 10.383, 23.372], [5.674, 2.316, 18.837], [0.726, 3.693, 24.904], [9.718, 9.909, 19.452], [1.477, 7.727, 20.013], [5.978, 6.545, 22.894], [2.478, 7.799, 24.475], [7.736, 5.206, 21.313], [2.478, 2.546, 24.471], [4.45, 3.977, 19.468], [9.479, 2.548, 24.472], [2.064, 1.343, 19.019], [8.166, 8.894, 18.526], [0.724, 8.946, 24.898], [0.728, 5.134, 23.378], [9.383, 4.247, 20.695], [4.864, 9.969, 16.197], [2.481, 1.299, 22.883], [2.412, 3.988, 20.057], [2.331, 6.047, 20.728], [4.224, 3.693, 24.899], [1.148, 1.481, 17.248], [1.325, 9.578, 19.523], [9.481, 4.018, 23.085], [7.721, 1.256, 24.841], [0.572, 5.29, 21.284], [0.734, 6.506, 24.847], [0.727, 10.385, 23.37], [9.567, 6.243, 13.447], [2.483, 6.549, 22.891], [2.477, 9.273, 23.089], [9.478, 6.545, 22.894], [7.73, 6.505, 24.849], [0.594, 3.332, 16.33], [6.237, 6.456, 20.679], [5.976, 1.296, 22.885], [4.23, 8.943, 24.897], [5.979, 7.797, 24.476], [3.326, 5.994, 18.85], [7.675, 0.116, 21.256], [9.479, 7.801, 24.473], [2.885, 7.604, 16.735], [4.281, 5.384, 21.232], [5.976, 2.548, 24.469], [7.73, 5.135, 23.376], [4.228, 6.502, 24.853], [4.348, 10.446, 21.208], [4.341, 2.53, 20.944], [2.643, 1.19, 12.657], [2.2, 9.555, 14.234], [7.615, 0.293, 17.6], [3.953, 10.123, 11.13], [1.027, 1.067, 15.104], [0.378, 5.026, 14.828], [5.047, 6.17, 16.272], [8.041, 2.508, 20.476], [6.352, 8.897, 14.057], [1.288, 7.218, 14.443], [-0.166, 9.372, 15.012], [9.554, 7.998, 17.431], [7.039, 10.301, 12.167], [6.698, 8.202, 17.158], [6.216, 1.342, 16.858], [4.915, 0.369, 13.307], [3.969, 7.635, 14.282], [0.825, 10.298, 14.33], [6.42, 10.326, 13.616], [3.95, 0.799, 12.15], [5.195, 8.116, 15.95], [7.543, 7.703, 19.878], [5.83, 10.124, 19.367], [4.595, 9.452, 20.027], [2.236, 4.806, 14.77], [3.05, 5.62, 16.925], [-0.535, 1.818, 18.08], [0.201, 2.647, 20.877], [7.532, 2.908, 16.679], [4.824, 8.038, 20.517]]}, "run_times": ["melt and quench of 2 cells with the learned potential PET-MAD, 64 runs (174 atoms): 2,369 to 5,615 s each on 4 vCPUs (AMD EPYC, Intel Xeon).", "r²SCAN relaxation, 128 runs (174 atoms): 483 to 8,116 s each on 16 vCPUs (AMD EPYC, Intel Xeon).", "HSE06 single point, 4 runs (174 atoms): 619 to 844 s each on 16 vCPUs (AMD EPYC)."]}